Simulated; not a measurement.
{"formula": "CaAuZn5", "space_group": "Pnma", "property": "orbital make-up of the electronic states", "method": {"name": "r²SCAN, with Löwdin's projections of the states", "program": "our DFT code", "known_error": "In our tests on 61 crystals, our DFT code and VASP agreed within 0.05 eV on a centre and 1 point on a share nine times in ten, but another choice of orbitals often changes a share by 10 to 60% of itself, and typically moves a centre by 0.1 eV, or by 0.3 for an early metal's d and 0.7 for a metal's p."}, "notes": ["Our DFT code projects the states on free atoms' orbitals, made orthogonal by Löwdin's method, and our own script averages over energy, so counts and shares are approximate.", "A shell's centre is the mean energy of the middle 80% of its filled states, over all its element's atoms, and its marks are the means around their 10% and 90% points. Its count includes its share of the bonds, so a formally empty shell has one too.", "In our tests against measurement (in arXiv:1505.05245 and arXiv:2007.11150), r²SCAN put the d states of Zn and Cd 1.6 to 3.2 eV too high.", "Energies are from the Fermi level, and states are counted down to −12 eV, or −17 for Zn 3d. A shell may have gaps between its marks, so its centre is a mean and needn't be a level. Weight in a distant band can pull a mark far out, and the centre too.", "Densities of states are of both spins, and are converged to about 5%, except beside narrow peaks and in dips. Those at the Fermi level are averaged over about 0.1 eV, so beside a steep edge they take in its tail.", "The empty d shell of Ca is projected on for the shares, and not for the counts.", "The d shell of Ca is wide enough to take in part of the neighbours' states, so its weight at the Fermi level can be too high.", "These states are calculated without spin–orbit coupling, which would split Au 5d."], "caution": "Some of these results are doubtful; see the notes after them.", "structure": {"cell": {"a": 8.337, "b": 5.134, "c": 10.724}, "sites": [["Ca", "4c", 0.2374, 0.25, 0.0635], ["Au", "4c", 0.3619, 0.25, 0.3639], ["Zn", "4c", 0.0902, 0.25, 0.5167], ["Zn", "4c", 0.1913, 0.25, 0.7518], ["Zn", "4c", 0.4447, 0.25, 0.5993], ["Zn", "8d", 0.06, 0.0082, 0.3114]], "relaxed_in": "r²SCAN", "starting_structure": "a guess, made by putting other elements into another crystal's structure, and relaxing or resizing it with learned potentials"}, "values": {"filled_shells": {"Au 5d": {"electrons_per_atom": 9.8, "centre_eV": -4.87, "lower_mark_eV": -6.2, "upper_mark_eV": -3.8}, "Zn 3d": {"electrons_per_atom": 10.0, "centre_eV": -7.71, "lower_mark_eV": -8.3, "upper_mark_eV": -7.1}}, "states_at_the_fermi_level_per_eV_per_atom": 0.16, "mean_states_per_eV_per_atom_in_ranges_from_the_fermi_level": {"−1.5 to 0 eV": 0.33, "−0.3 to 0 eV": 0.29, "0 to 0.3 eV": 0.14, "0 to 1.5 eV": 0.23}, "shares_at_the_fermi_level_percent": {"Ca 3d": 23, "Au 5d": 3, "Zn 3d": 1, "the rest": 73}, "states_at_the_fermi_level_per_eV_per_atom_of_its_element": {"Ca 3d": 0.26, "Au 5d": 0.029, "Zn 3d": 0.003}}, "ground_state": {"method": "r²SCAN", "program": "our DFT code", "energy_above_hull_meV_per_atom": 11, "magnetic_order": "none"}, "notes_on_the_results": {"notes": ["Within 1.5 eV of the Fermi level the density of states, per eV and atom and averaged over about 0.1 eV, is highest (0.40) at −0.30 eV. Within 1.5 eV of the Fermi level it is lowest (0.14) at +0.10 eV.", "The rest of the states lies in shells that aren't named, such as most elements' outer s, or in no orbital, as between the atoms. At the Fermi level it is so large that the named shells are a poor description. Most metals' empty p shells aren't projected on, so their neighbours' counts and shares take in part of that weight."]}, "run_times": {"this_property": ["Our DFT code, r²SCAN single point with density of states, 2 runs (28 atoms, 140 k-points, 624-point k-mesh for the density of states): 2.3 to 2.4 min each on 16 vCPUs (Intel Xeon).", "Of these, the runs added for the analysis of the shells (methods run: r²SCAN) used 39 vCPU-minutes.", "Of these, the runs added for the analysis of the Fermi level (methods run: r²SCAN) used 36 vCPU-minutes.", "A calculation may also rest on runs that weren't added for it."]}}